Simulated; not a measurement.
{"subject": "A step of wet etching: the Ge–O bond of Ge(OGeH₃)₂(OH)–OGeH₃, attacked in water by HF, with 3 further water molecules", "context": "The cluster is a free molecule that stands for one site of GeO₂, with no lattice to hold it. The etchant is met in dilute HF. Clusters and etchants are crossed systematically, so this needn't be a workable etch, and one step's rate isn't a film's etch rate.", "cluster_smiles": "[OH][Ge:1]([O][GeH3])([O][GeH3])[O:2][GeH3]", "etchant_smiles": "[FH:3]", "numbered_atoms": "1 is the centre, 2 leaves it, and 3 or an atom like it attacks. Protons on N, O, S and halogens are free to move, so the names are of the starting forms.", "total_charge": 0, "method": {"search": "A learned potential (OrbMol-v2), with a correction for the solvent that we fitted to DFT, searched at random for the complexes, intermediates and saddles, with protons passing directly or by way of the other molecules. It kept only paths on which the named etchant breaks the named bond, though a water may bind the centre too, and which leave the cluster's other bonds whole. So an attack by another of the molecules, on another bond or on a capping group may be faster. Most of that search ran on a quicker network that we taught to copy the potential, which then refined the lowest. All structures are closed shells, so no path by way of radicals, or of the solid's own electrons and holes, was searched.", "structures_and_vibrations": "B3LYP-D4 in PySCF, in a C-PCM continuum of water with SMD's radii (but at least 2 Å for metals), then converged the lowest candidates, followed each saddle downhill to both its ends by relaxations in short steps, and gave the vibrations, by differences of its forces. Its basis is def2-SVP on H to F, and def2-TZVP on heavier atoms without the main groups' f functions, with diffuse functions on N, chalcogens and halogens. Every structure, vibration and energy here is from DFT or beyond. ", "energies": "Final energies are single points by PySCF, in the def2-TZVPD basis with density fitting, in SMD's continuum of water at 25 °C, with SMD18's radii for Br and I and at least 2 Å for each metal. Elements past Kr have def2's scalar-relativistic core potentials, and there is no other relativity, no spin–orbit coupling and no counterpoise correction. The second continuum is C-PCM, with 1.2 times the van der Waals radii (1.32 Å for H, and at least 2.4 Å for metals) and no surface tensions. The values in a vacuum are on the same structures. There most ions with two or more negative charges don't bind their last electrons, which only the basis holds in.", "charges_and_bond_orders": "Charges, Wiberg's bond orders (both in intrinsic atomic orbitals) and frontier levels are ωB97M-V's in SMD. Atoms are numbered by their lines in that point's own structure, and angles are in degrees.", "free_energies": "A free energy adds to each method's energy the zero-point and thermal terms of a rigid rotor and harmonic oscillator, with Grimme's free-rotor entropy for soft modes, at 1 mol/L. Each state is the lowest arrangement that was found for it, with no symmetry number or entropy of conformers, so values are for one bond. Changes of conformer and of hydrogen bonds, the moves of protons away from an intermediate's centre or within the reactants' and products' complexes, and a metal's uptake of water are all taken to be fast.", "barriers_and_rates": "The barrier is the largest rise in free energy along the path, from the separate reactants, their complex, or any intermediate that is reached before that rise's top. B3LYP-D4, with estimated thermal terms, judges which minima off the path are so reached. But where such a minimum seemed deep enough to raise the barrier, and its way in lay within about 30 kJ/mol of that top, ωB97M-V at 25 °C settles it for all methods. Every method's barrier is along the path that is lowest by ωB97M-V, which needn't be its own lowest. Rates are Eyring's, with no tunnelling or recrossing. The continuum is that of pure water at 25 °C at every temperature, which is a rough stand-in for a hot or concentrated bath, and its own entropy is counted in the energy. Bringing molecules together costs a gas's entropy here, so a barrier from the separate reactants probably grows too fast with temperature, by roughly 15 kJ/mol in 100 K, and these rates give no reliable activation energy."}, "known_errors": "These calculations missed their check against measurements, in every method. On 31 measured rates of molecules in water, ωB97M-V's barriers are 13 kJ/mol (17%) off on average, which is over a hundredfold in rate. It orders 49 of 53 clearly different pairs of molecules' rates rightly, but its differences are about as far off as the measured ones are large. Against 19 etch rates of Si, Ge and their compounds, each taken as one site's barrier, it's 27 kJ/mol (30%) off, and orders only 16 of 21 clear pairs rightly, so it doesn't predict selectivities. Its 22 activation energies are 30 kJ/mol (51%) too low on average. No molecule tested an oxidation, fluoride's attack on Si, or any bond of Si or Ge but Si–O, and nothing tested HfO₂, ZrO₂, a low-k film or any III–V compound but AlN. In our own tests, three new searches in place of the one, with an earlier and less thorough way of following them up, moved 102 barriers by 4 kJ/mol (6%) on average, 13 of them by over 10, and by at most 26. Converging and vibrating the structures again in a triple-zeta basis on every atom moved 21 smaller cases' barriers by 1.2 kJ/mol (1.4%) on average, and by at most 4. The forces leave out the grid's response. Adding it, on a finer grid, moved 34 structures' free energies by 0.3 kJ/mol on average (0.4% of a typical barrier), and by at most 3.", "separate_reactants": {"about": "The zero of every level is the cluster alone at 1 mol/L, and the etchant together with its waters at 1 mol/L, each in the continuum.", "cluster": {"centre": "Ge2", "centre's_charge": 1.75, "centre's_neighbours": [{"atoms": "Ge2–O7", "group": "O(Ge), which leaves", "length_ang": 1.76, "bond_order": 0.79, "charge": -0.94, "hydrogen_bonds_accepted": 0}, {"atoms": "Ge2–O1", "group": "OH", "length_ang": 1.778, "bond_order": 0.77, "charge": -0.87, "hydrogen_bonds_accepted": 0, "angle_from_the_leaving_atom": 104}, {"atoms": "Ge2–O3", "group": "O(Ge)", "length_ang": 1.765, "bond_order": 0.77, "charge": -0.95, "hydrogen_bonds_accepted": 0, "angle_from_the_leaving_atom": 112}, {"atoms": "Ge2–O5", "group": "O(Ge)", "length_ang": 1.765, "bond_order": 0.77, "charge": -0.95, "hydrogen_bonds_accepted": 0, "angle_from_the_leaving_atom": 112}], "highest_filled_eV": -10.648, "lowest_empty_eV": 0.566}, "etchant_with_its_waters": {"molecules": "HF + 3 H₂O", "highest_filled_eV": -11.694}}, "mechanism": "associative: the centre takes a new group, and the bond breaks afterwards", "lowest_path_found": [{"point": "the reactants' complex", "molecules": "Ge₄H₁₀O₄ + HF + 3 H₂O", "free_energy_at_25_C_kJ_per_mol": {"ωB97M-V": 14.8, "PBE0-D3(BJ)": 8.5, "r²SCAN-D4": 6.5, "LC-ωPBE-D3(BJ)": 12.7, "ωB97M-V in C-PCM": 19.3}, "energy_without_thermal_terms_by_ωB97M-V_kJ_per_mol": -43.4, "centre": "Ge2", "centre's_charge": 1.74, "centre's_neighbours": [{"atoms": "Ge2–O7", "group": "O(Ge), which leaves", "length_ang": 1.774, "bond_order": 0.74, "charge": -0.92, "hydrogen_bonds_accepted": 1}, {"atoms": "Ge2–O1", "group": "OH", "length_ang": 1.763, "bond_order": 0.81, "charge": -0.88, "hydrogen_bonds_accepted": 0, "angle_from_the_leaving_atom": 111}, {"atoms": "Ge2–O3", "group": "O(Ge)", "length_ang": 1.773, "bond_order": 0.75, "charge": -0.92, "hydrogen_bonds_accepted": 1, "angle_from_the_leaving_atom": 108}, {"atoms": "Ge2–O5", "group": "O(Ge)", "length_ang": 1.758, "bond_order": 0.8, "charge": -0.94, "hydrogen_bonds_accepted": 0, "angle_from_the_leaving_atom": 110}]}, {"point": "saddle 1", "what": "Between the two ends of its descents, Ge2–F9 forms.", "unstable_mode_per_cm": "122i", "that_mode_mostly_changes": ["Ge2–F9"], "free_energy_at_25_C_kJ_per_mol": {"ωB97M-V": 45.7, "PBE0-D3(BJ)": 46.9, "r²SCAN-D4": 34.9, "LC-ωPBE-D3(BJ)": 50.9, "ωB97M-V in C-PCM": 39.8}, "energy_without_thermal_terms_by_ωB97M-V_kJ_per_mol": -17.1, "centre": "Ge2", "centre's_charge": 1.72, "centre's_neighbours": [{"atoms": "Ge2–O7", "group": "O(Ge), which leaves", "length_ang": 1.778, "bond_order": 0.75, "charge": -0.91, "hydrogen_bonds_accepted": 1}, {"atoms": "Ge2–O1", "group": "OH", "length_ang": 1.784, "bond_order": 0.76, "charge": -0.87, "hydrogen_bonds_accepted": 0, "angle_from_the_leaving_atom": 118}, {"atoms": "Ge2–O3", "group": "O(Ge)", "length_ang": 1.777, "bond_order": 0.75, "charge": -0.91, "hydrogen_bonds_accepted": 1, "angle_from_the_leaving_atom": 113}, {"atoms": "Ge2–O5", "group": "O(Ge)", "length_ang": 1.789, "bond_order": 0.7, "charge": -0.95, "hydrogen_bonds_accepted": 0, "angle_from_the_leaving_atom": 102}, {"atoms": "Ge2–F9", "group": "F", "length_ang": 2.461, "bond_order": 0.14, "charge": -0.63, "hydrogen_bonds_accepted": 1, "angle_from_the_leaving_atom": 82}], "other_imaginary_modes_counted_as_real_per_cm": ["10i"]}, {"point": "intermediate 1", "what": "an adduct", "molecules": "Ge₄H₁₀O₄F⁻ + H₃O⁺ + 2 H₂O", "free_energy_at_25_C_kJ_per_mol": {"ωB97M-V": 24.6, "PBE0-D3(BJ)": 26.8, "r²SCAN-D4": 9.2, "LC-ωPBE-D3(BJ)": 30.9, "ωB97M-V in C-PCM": 19.2}, "energy_without_thermal_terms_by_ωB97M-V_kJ_per_mol": -43.8, "centre": "Ge2", "centre's_charge": 1.72, "centre's_neighbours": [{"atoms": "Ge2–O7", "group": "O(Ge), which leaves", "length_ang": 1.798, "bond_order": 0.71, "charge": -0.91, "hydrogen_bonds_accepted": 1}, {"atoms": "Ge2–O1", "group": "OH", "length_ang": 1.909, "bond_order": 0.53, "charge": -0.8, "hydrogen_bonds_accepted": 1, "angle_from_the_leaving_atom": 89}, {"atoms": "Ge2–O3", "group": "O(Ge)", "length_ang": 1.801, "bond_order": 0.71, "charge": -0.92, "hydrogen_bonds_accepted": 1, "angle_from_the_leaving_atom": 118}, {"atoms": "Ge2–O5", "group": "O(Ge)", "length_ang": 1.788, "bond_order": 0.75, "charge": -0.95, "hydrogen_bonds_accepted": 0, "angle_from_the_leaving_atom": 122}, {"atoms": "Ge2–F9", "group": "F", "length_ang": 1.906, "bond_order": 0.42, "charge": -0.61, "hydrogen_bonds_accepted": 0, "angle_from_the_leaving_atom": 89}]}, {"point": "saddle 2", "what": "Between the two ends of its descents, H27 moves from O11 to O3.", "unstable_mode_per_cm": "418i", "that_mode_mostly_changes": ["O11–H27", "O3–H27"], "free_energy_at_25_C_kJ_per_mol": {"ωB97M-V": 28.5, "PBE0-D3(BJ)": 32.6, "r²SCAN-D4": 14.9, "LC-ωPBE-D3(BJ)": 34.5, "ωB97M-V in C-PCM": 26.9}, "energy_without_thermal_terms_by_ωB97M-V_kJ_per_mol": -37.6, "centre": "Ge2", "centre's_charge": 1.73, "centre's_neighbours": [{"atoms": "Ge2–O7", "group": "O(Ge), which leaves", "length_ang": 1.84, "bond_order": 0.63, "charge": -0.93, "hydrogen_bonds_accepted": 1}, {"atoms": "Ge2–O1", "group": "OH", "length_ang": 1.803, "bond_order": 0.74, "charge": -0.88, "hydrogen_bonds_accepted": 0, "angle_from_the_leaving_atom": 92}, {"atoms": "Ge2–O3", "group": "OH(Ge)", "length_ang": 1.852, "bond_order": 0.59, "charge": -0.81, "hydrogen_bonds_accepted": 0, "angle_from_the_leaving_atom": 91}, {"atoms": "Ge2–O5", "group": "O(Ge)", "length_ang": 1.797, "bond_order": 0.71, "charge": -0.91, "hydrogen_bonds_accepted": 1, "angle_from_the_leaving_atom": 93}, {"atoms": "Ge2–F9", "group": "F", "length_ang": 1.896, "bond_order": 0.44, "charge": -0.63, "hydrogen_bonds_accepted": 0, "angle_from_the_leaving_atom": 176}], "other_changing_bonds": [{"atoms": "O3–H27", "length_ang": 1.158, "bond_order": 0.47}, {"atoms": "O11–H27", "length_ang": 1.265, "bond_order": 0.37}]}, {"point": "intermediate 2", "what": "an adduct", "molecules": "Ge₄H₁₁O₄F + 3 H₂O", "free_energy_at_25_C_kJ_per_mol": {"ωB97M-V": 7.7, "PBE0-D3(BJ)": 16.3, "r²SCAN-D4": 3.2, "LC-ωPBE-D3(BJ)": 16.1, "ωB97M-V in C-PCM": 0.6}, "energy_without_thermal_terms_by_ωB97M-V_kJ_per_mol": -62.6, "note": "It's the same molecule as intermediate 3, but for its conformer and any protons away from the centre, with a like group named as the one that leaves. So no saddle need be crossed between them.", "centre": "Ge2", "centre's_charge": 1.75, "centre's_neighbours": [{"atoms": "Ge2–O7", "group": "O(Ge), which leaves", "length_ang": 1.774, "bond_order": 0.76, "charge": -0.93, "hydrogen_bonds_accepted": 0}, {"atoms": "Ge2–O1", "group": "OH", "length_ang": 1.805, "bond_order": 0.71, "charge": -0.84, "hydrogen_bonds_accepted": 1, "angle_from_the_leaving_atom": 122}, {"atoms": "Ge2–O3", "group": "OH(Ge)", "length_ang": 1.965, "bond_order": 0.44, "charge": -0.78, "hydrogen_bonds_accepted": 0, "angle_from_the_leaving_atom": 86}, {"atoms": "Ge2–O5", "group": "O(Ge)", "length_ang": 1.785, "bond_order": 0.73, "charge": -0.91, "hydrogen_bonds_accepted": 1, "angle_from_the_leaving_atom": 119}, {"atoms": "Ge2–F9", "group": "F", "length_ang": 1.868, "bond_order": 0.47, "charge": -0.62, "hydrogen_bonds_accepted": 0, "angle_from_the_leaving_atom": 93}]}, {"point": "intermediate 3", "what": "an adduct", "molecules": "Ge₄H₁₁O₄F + 3 H₂O", "free_energy_at_25_C_kJ_per_mol": {"ωB97M-V": 10.5, "PBE0-D3(BJ)": 18.1, "r²SCAN-D4": 7.5, "LC-ωPBE-D3(BJ)": 17.7, "ωB97M-V in C-PCM": 6.6}, "energy_without_thermal_terms_by_ωB97M-V_kJ_per_mol": -61.8, "note": "It's the same molecule as intermediate 2, but for its conformer and any protons away from the centre, with a like group named as the one that leaves. So no saddle need be crossed between them.", "centre": "Ge2", "centre's_charge": 1.75, "centre's_neighbours": [{"atoms": "Ge2–O7", "group": "OH(Ge), which leaves", "length_ang": 1.988, "bond_order": 0.41, "charge": -0.78, "hydrogen_bonds_accepted": 0}, {"atoms": "Ge2–O1", "group": "OH", "length_ang": 1.805, "bond_order": 0.72, "charge": -0.84, "hydrogen_bonds_accepted": 1, "angle_from_the_leaving_atom": 87}, {"atoms": "Ge2–O3", "group": "O(Ge)", "length_ang": 1.773, "bond_order": 0.76, "charge": -0.93, "hydrogen_bonds_accepted": 0, "angle_from_the_leaving_atom": 85}, {"atoms": "Ge2–O5", "group": "O(Ge)", "length_ang": 1.785, "bond_order": 0.73, "charge": -0.92, "hydrogen_bonds_accepted": 1, "angle_from_the_leaving_atom": 91}, {"atoms": "Ge2–F9", "group": "F", "length_ang": 1.854, "bond_order": 0.49, "charge": -0.63, "hydrogen_bonds_accepted": 0, "angle_from_the_leaving_atom": 177}]}, {"point": "saddle 3", "what": "Between the two ends of its descents, Ge2–O7 breaks.", "unstable_mode_per_cm": "60i", "that_mode_mostly_changes": ["Ge2–O7"], "free_energy_at_25_C_kJ_per_mol": {"ωB97M-V": 27.1, "PBE0-D3(BJ)": 32.0, "r²SCAN-D4": 27.7, "LC-ωPBE-D3(BJ)": 34.0, "ωB97M-V in C-PCM": 23.5}, "energy_without_thermal_terms_by_ωB97M-V_kJ_per_mol": -37.9, "centre": "Ge2", "centre's_charge": 1.79, "centre's_neighbours": [{"atoms": "Ge2–O7", "group": "OH(Ge), which leaves", "length_ang": 2.755, "bond_order": 0.08, "charge": -0.85, "hydrogen_bonds_accepted": 1}, {"atoms": "Ge2–O1", "group": "OH", "length_ang": 1.777, "bond_order": 0.76, "charge": -0.84, "hydrogen_bonds_accepted": 1, "angle_from_the_leaving_atom": 68}, {"atoms": "Ge2–O3", "group": "O(Ge)", "length_ang": 1.745, "bond_order": 0.82, "charge": -0.93, "hydrogen_bonds_accepted": 0, "angle_from_the_leaving_atom": 83}, {"atoms": "Ge2–O5", "group": "O(Ge)", "length_ang": 1.751, "bond_order": 0.8, "charge": -0.91, "hydrogen_bonds_accepted": 1, "angle_from_the_leaving_atom": 83}, {"atoms": "Ge2–F9", "group": "F", "length_ang": 1.777, "bond_order": 0.59, "charge": -0.59, "hydrogen_bonds_accepted": 0, "angle_from_the_leaving_atom": 166}]}, {"point": "the products' complex", "molecules": "Ge₃H₇O₃F + GeH₄O + 3 H₂O", "free_energy_at_25_C_kJ_per_mol": {"ωB97M-V": 22.3, "PBE0-D3(BJ)": 21.2, "r²SCAN-D4": 19.7, "LC-ωPBE-D3(BJ)": 25.6, "ωB97M-V in C-PCM": 27.9}, "energy_without_thermal_terms_by_ωB97M-V_kJ_per_mol": -42.9, "centre": "Ge2", "centre's_charge": 1.81, "centre's_neighbours": [{"atoms": "Ge2–O7", "group": "OH(Ge), which leaves", "length_ang": 3.601, "bond_order": 0, "charge": -0.85, "hydrogen_bonds_accepted": 1}, {"atoms": "Ge2–O1", "group": "OH", "length_ang": 1.762, "bond_order": 0.79, "charge": -0.86, "hydrogen_bonds_accepted": 1}, {"atoms": "Ge2–O3", "group": "O(Ge)", "length_ang": 1.753, "bond_order": 0.8, "charge": -0.91, "hydrogen_bonds_accepted": 1}, {"atoms": "Ge2–O5", "group": "O(Ge)", "length_ang": 1.743, "bond_order": 0.83, "charge": -0.93, "hydrogen_bonds_accepted": 0}, {"atoms": "Ge2–F9", "group": "F", "length_ang": 1.764, "bond_order": 0.62, "charge": -0.58, "hydrogen_bonds_accepted": 0}]}], "barrier": {"at_25_C_kJ_per_mol": {"ωB97M-V": 45.7, "PBE0-D3(BJ)": 46.9, "r²SCAN-D4": 34.9, "LC-ωPBE-D3(BJ)": 50.9, "ωB97M-V in C-PCM": 39.8}, "range_over_the_methods_kJ_per_mol": 16.0, "that_range_as_percent_of_ωB97M-V's_barrier": 35, "by_ωB97M-V_it_runs": "from the separate reactants to saddle 1", "its_parts_by_ωB97M-V_kJ_per_mol": {"energy_in_a_vacuum": -50.1, "the_continuum": 33.0, "zero_point_energy": 7.0, "thermal_enthalpy": -2.9, "minus_T_times_entropy": 58.8}, "the_same_rise_by_the_structures'_B3LYP-D4_kJ_per_mol": 41.3}, "rates": [{"celsius": 25, "barrier_by_ωB97M-V_kJ_per_mol": 45.7, "log10_of_the_rate_per_second_with_1_mol_per_L_of_etchant": {"ωB97M-V": 4.8, "PBE0-D3(BJ)": 4.6, "r²SCAN-D4": 6.7, "LC-ωPBE-D3(BJ)": 3.9, "ωB97M-V in C-PCM": 5.8}, "log10_of_the_dilute_rate_constant_from_the_separate_reactants_by_ωB97M-V_L_per_mol_s": 4.8}, {"celsius": 80, "barrier_by_ωB97M-V_kJ_per_mol": 56.7, "log10_of_the_rate_per_second_with_1_mol_per_L_of_etchant": {"ωB97M-V": 4.5, "PBE0-D3(BJ)": 4.3, "r²SCAN-D4": 6.1, "LC-ωPBE-D3(BJ)": 3.7, "ωB97M-V in C-PCM": 5.4}}], "net_reaction": {"about": "That bond's reaction with the neutral reagent, between separate molecules in the continuum with no explicit water, each at 1 mol/L but for water, which is pure. Against eight measured equilibria, ωB97M-V's net reactions are 28 kJ/mol (109%) too favourable for the four in which HF replaces a borate's OH, and 6 (47%) off on average for the rest. Against the NBS tables (Wagman et al., J. Phys. Chem. Ref. Data 11, Suppl. 2, 1982), ωB97M-V in SMD hydrates a lone HF 14 kJ/mol (43%) too weakly, and a water 4 kJ/mol (16%) too strongly, which by itself makes the side with HF too high.", "smiles": "F + [OH][Ge]([O][GeH3])([O][GeH3])[O][GeH3] >> [OH][GeH3] + [OH][Ge]([F])([O][GeH3])[O][GeH3]", "free_energy_at_25_C_kJ_per_mol": {"ωB97M-V": -26.8, "PBE0-D3(BJ)": -25.2, "r²SCAN-D4": -30.1, "LC-ωPBE-D3(BJ)": -23.2, "ωB97M-V in C-PCM": -22.5}, "energy_without_thermal_terms_by_ωB97M-V_kJ_per_mol": -14.8}, "other_saddles_or_held_points": {"about": "These are the structures' own B3LYP-D4 energies, with no thermal terms, above the reactants' complex. None is on the paths above.", "list": [{"between": ["intermediate 3", "intermediate 1"], "is_a_saddle": true, "energy_kJ_per_mol": 20.4, "changing_bonds_ang": ["O–H 1.47", "O–H 1.19", "O–H 1.05", "O–H 1.23"]}, {"between": ["intermediate 1", "an adduct"], "is_a_saddle": true, "energy_kJ_per_mol": 32.1, "changing_bonds_ang": ["O–H 1.46", "O–H 1.26", "O–H 1.17", "O–H 1.05"]}, {"between": ["intermediate 2", "an adduct"], "is_a_saddle": true, "energy_kJ_per_mol": 35.2, "changing_bonds_ang": ["O–H 1.20", "O–H 1.21", "O–H 1.02", "O–H 1.56"]}, {"between": ["the reactants' complex", "intermediate 3"], "is_a_saddle": true, "energy_kJ_per_mol": 49.4, "changing_bonds_ang": ["Ge–F 2.37", "F–H 1.36", "O–H 1.06"]}, {"between": ["the reactants' complex", "an adduct"], "is_a_saddle": true, "energy_kJ_per_mol": 50.7, "changing_bonds_ang": ["Ge–F 2.29", "F–H 1.20", "O–H 1.16"]}]}, "starts_in_the_search": 9417, "series": ["Ge(OH)–OGeH₃, with OH or OGeH₃ on the centre, in which what changes is the number of OGeH₃ groups on the centre", "Ge(OGeH₃)₂(OH)–OGeH₃ with each etchant"], "structures_ang": {"the separate cluster": ["O -1.548 -0.489 -2.768", "Ge -0.684 -0.200 -1.242", "O -0.814 1.510 -0.822", "Ge 0.299 2.519 0.217", "O 1.008 -0.665 -1.431", "Ge 2.173 -1.325 -0.189", "O -1.523 -1.223 -0.080", "Ge -1.664 -1.020 1.730", "H -1.151 -0.009 -3.512", "H -0.377 3.896 0.221", "H 0.344 1.874 1.610", "H 1.679 2.535 -0.457", "H 2.332 -0.262 0.908", "H 3.459 -1.544 -0.996", "H 1.581 -2.634 0.355", "H -0.241 -1.040 2.308", "H -2.496 -2.236 2.153", "H -2.378 0.314 1.994"], "the reactants' complex": ["O -2.405 -0.536 -0.636", "Ge -0.916 -0.695 0.295", "O -0.414 0.900 0.888", "Ge 1.237 1.416 1.507", "O -1.291 -1.794 1.616", "Ge -0.709 -1.774 3.347", "O 0.401 -1.358 -0.692", "Ge 1.335 -2.903 -0.365", "F -2.048 0.204 -3.181", "O 1.684 0.555 -2.147", "O -0.493 1.941 -2.824", "O -1.473 2.969 -0.558", "H -2.260 -0.278 -1.579", "H 2.200 0.243 1.292", "H 1.593 2.646 0.662", "H 1.025 1.752 2.988", "H 0.763 -1.336 3.341", "H -0.900 -3.224 3.806", "H -1.604 -0.786 4.110", "H 2.413 -2.886 -1.455", "H 1.911 -2.798 1.054", "H 0.346 -4.067 -0.512", "H -1.325 1.016 -3.041", "H 2.299 1.018 -1.557", "H 1.277 -0.156 -1.591", "H 0.362 1.490 -2.562", "H -0.819 2.408 -2.003", "H -1.050 3.780 -0.238", "H -1.141 2.252 0.036"], "saddle 1": ["O -2.499 -0.485 0.221", "Ge -0.728 -0.294 0.309", "O -0.089 1.330 0.644", "Ge 0.172 1.924 2.367", "O -0.386 -1.146 1.845", "Ge -1.531 -1.976 2.977", "O 0.257 -1.217 -0.848", "Ge 0.945 -2.866 -0.400", "F -1.471 0.829 -1.750", "O 1.494 -0.454 -3.163", "O 0.202 1.811 -3.080", "O 1.390 2.895 -1.022", "H -2.804 -0.046 -0.592", "H 0.410 3.425 2.157", "H -1.107 1.631 3.161", "H 1.404 1.207 2.934", "H -2.540 -0.937 3.495", "H -0.621 -2.502 4.098", "H -2.226 -3.117 2.216", "H -0.209 -3.733 0.120", "H 1.496 -3.359 -1.744", "H 2.050 -2.652 0.643", "H -0.643 1.354 -2.458", "H 2.443 -0.400 -2.971", "H 1.071 -0.729 -2.310", "H 0.790 1.009 -3.250", "H 0.709 2.352 -2.396", "H 0.860 2.335 -0.399", "H 1.159 3.810 -0.803"], "intermediate 1": ["O -0.361 1.542 1.206", "Ge 0.627 0.150 0.351", "O 0.272 0.788 -1.296", "Ge 1.077 0.196 -2.829", "O 2.106 0.686 1.200", "Ge 3.752 -0.074 1.077", "O -0.498 -1.060 1.059", "Ge -0.181 -2.862 1.093", "F 1.613 -1.275 -0.440", "O -3.168 -0.656 1.194", "O -2.169 1.761 -1.916", "O -2.718 1.826 0.612", "H -1.659 1.752 0.902", "H 2.599 0.299 -2.666", "H 0.598 -1.230 -3.136", "H 0.550 1.198 -3.872", "H 4.249 0.000 -0.375", "H 4.600 0.822 2.000", "H 3.694 -1.515 1.605", "H -1.330 -3.368 1.983", "H -0.290 -3.425 -0.331", "H 1.187 -3.114 1.740", "H -3.062 0.899 0.844", "H -2.188 -0.829 1.190", "H -3.457 -0.819 2.105", "H -2.060 2.626 -2.341", "H -1.247 1.441 -1.720", "H -2.656 1.861 -0.401", "H 0.121 2.382 1.164"], "saddle 2": ["O -1.003 2.680 0.351", "Ge -0.208 1.141 -0.149", "O 1.430 0.668 0.574", "Ge 3.056 1.513 0.235", "O -0.784 0.083 -1.482", "Ge -0.633 0.424 -3.269", "O -1.098 0.181 1.145", "Ge -2.774 -0.473 0.913", "F 0.793 2.161 -1.394", "O 0.027 -1.095 3.221", "O 1.598 -1.681 1.145", "O 0.023 -2.475 -0.867", "H -0.669 3.407 -0.198", "H 3.951 0.856 1.294", "H 2.814 3.000 0.488", "H 3.476 1.162 -1.194", "H -1.495 -0.686 -3.892", "H 0.841 0.291 -3.679", "H -1.206 1.820 -3.553", "H -3.577 0.518 0.054", "H -2.680 -1.856 0.245", "H -3.342 -0.584 2.338", "H -0.426 -0.557 2.515", "H 1.068 -1.706 1.987", "H -0.650 -1.706 3.549", "H 1.019 -2.093 0.440", "H 1.531 -0.450 0.860", "H -0.324 -1.582 -1.116", "H -0.757 -2.963 -0.560"], "intermediate 2": ["O 1.207 -1.027 -1.693", "Ge -0.237 -0.736 -0.649", "O 0.974 -0.844 0.895", "Ge 0.435 -1.416 2.585", "O -0.655 0.951 -0.241", "Ge -1.864 1.982 -1.149", "O -1.130 -2.062 0.120", "Ge -2.769 -2.692 -0.360", "F -1.342 -0.736 -2.155", "O 2.832 0.943 1.024", "O 3.134 0.954 -1.701", "O 0.623 2.413 1.674", "H 0.917 -1.111 -2.616", "H 0.424 -2.943 2.523", "H -0.932 -0.783 2.846", "H 1.544 -0.852 3.480", "H -1.842 3.289 -0.340", "H -3.233 1.292 -1.093", "H -1.355 2.189 -2.583", "H -2.636 -3.441 -1.694", "H -3.746 -1.510 -0.447", "H -3.117 -3.642 0.797", "H 1.739 -0.166 0.930", "H 3.022 1.082 0.065", "H 2.194 1.654 1.273", "H 2.434 0.261 -1.762", "H 2.758 1.730 -2.142", "H 0.497 3.337 1.411", "H 0.125 1.884 1.000"], "intermediate 3": ["O -0.220 -0.764 -2.017", "Ge 0.750 -0.114 -0.640", "O 1.690 1.381 -0.792", "Ge 3.487 1.525 -1.036", "O 0.579 -0.900 0.953", "Ge 0.197 -0.050 2.528", "O -0.789 1.082 -0.250", "Ge -0.816 2.935 -0.340", "F 2.174 -1.208 -1.102", "O -3.051 -0.094 0.240", "O -2.289 -2.361 -1.014", "O -0.570 -3.381 0.916", "H 0.329 -1.387 -2.520", "H 3.843 0.975 -2.425", "H 3.718 3.041 -0.943", "H 4.199 0.765 0.094", "H 0.837 1.344 2.475", "H -1.329 0.008 2.679", "H 0.846 -0.960 3.580", "H -0.411 3.305 -1.767", "H 0.144 3.436 0.739", "H -2.286 3.249 -0.030", "H -1.608 -1.833 -1.489", "H -2.873 -0.987 -0.162", "H -3.098 -0.249 1.197", "H -1.756 -2.844 -0.339", "H -1.684 0.641 -0.051", "H -0.076 -2.524 0.932", "H 0.064 -4.033 0.581"], "saddle 3": ["O -0.853 0.585 -1.752", "Ge 0.805 0.574 -1.115", "O 1.739 -0.884 -1.331", "Ge 1.855 -2.030 -2.757", "O 1.048 1.303 0.459", "Ge 1.943 0.672 1.940", "O -0.860 -1.114 0.288", "Ge -0.218 -2.765 0.709", "F 1.514 1.772 -2.220", "O -2.092 0.326 2.255", "O -2.324 2.906 -1.267", "O -1.212 2.733 1.289", "H -1.317 -0.102 -1.222", "H 2.713 -1.324 -3.818", "H 0.426 -2.306 -3.245", "H 2.539 -3.261 -2.155", "H 0.897 -0.040 2.804", "H 2.475 1.958 2.584", "H 3.050 -0.263 1.440", "H -0.136 -3.496 -0.636", "H -1.226 -3.416 1.671", "H 1.163 -2.601 1.363", "H -3.264 2.681 -1.340", "H -1.845 2.084 -1.521", "H -1.662 0.206 3.116", "H -1.276 -0.647 1.057", "H -1.824 1.235 1.962", "H -0.363 2.332 0.998", "H -1.694 2.882 0.443"], "the products' complex": ["O -0.732 0.207 -1.603", "Ge 0.898 0.778 -1.256", "O 1.081 1.373 0.381", "Ge 2.065 0.752 1.807", "O 2.201 -0.277 -1.737", "Ge 2.207 -1.957 -2.472", "O -1.514 -1.389 0.310", "Ge -0.277 -2.634 0.826", "F 1.033 2.214 -2.272", "O -2.135 0.312 2.331", "O -2.613 2.233 -1.249", "O -1.295 2.633 1.175", "H -1.055 -0.432 -0.884", "H 1.068 -0.004 2.693", "H 2.590 2.037 2.457", "H 3.173 -0.144 1.245", "H 0.759 -2.461 -2.502", "H 3.109 -2.777 -1.542", "H 2.807 -1.770 -3.872", "H -0.569 -3.854 -0.057", "H -0.505 -2.907 2.320", "H 1.115 -2.048 0.550", "H -2.496 2.918 -1.924", "H -1.973 1.524 -1.491", "H -1.883 1.198 1.960", "H -1.758 -0.783 1.060", "H -3.089 0.365 2.492", "H -0.412 2.282 0.924", "H -1.800 2.610 0.329"]}, "run_times": ["search by a learned potential (OrbMol-v2) plus a model of solvation (29 atoms): 528 s on 32 vCPUs (AMD EPYC).", "convergence of saddles, with the descents to their ends, by B3LYP-D4 in C-PCM water, in PySCF, 8 runs (29 atoms): 601 to 1,482 s each on 16 vCPUs (AMD EPYC, Intel Xeon).", "relaxation of the lowest candidates by B3LYP-D4 in C-PCM water, in PySCF, 5 runs (29 atoms): 627 to 1,109 s each on 16 vCPUs (AMD EPYC, Intel Xeon).", "vibrations by B3LYP-D4 in C-PCM water, in PySCF, 8 runs (29 atoms): 1,176 to 1,514 s each on 32 vCPUs (AMD EPYC, Intel Xeon).", "def2-TZVPD single points in PySCF, in four functionals in SMD water, and in ωB97M-V also in C-PCM and a vacuum, 13 runs (29 atoms): 755 to 1,547 s each on 8 vCPUs (AMD EPYC, Intel Xeon).", "search by a learned potential (OrbMol-v2) plus a model of solvation, 3 runs (11 to 18 atoms): 149 to 238 s each on 16 vCPUs (AMD EPYC, Intel Xeon).", "relaxation of the lowest candidates by B3LYP-D4 in C-PCM water, in PySCF, 2 runs (14 to 18 atoms): 326 to 330 s each on 8 vCPUs (AMD EPYC).", "vibrations by B3LYP-D4 in C-PCM water, in PySCF, 2 runs (14 to 18 atoms): 204 to 479 s each on 16 vCPUs (AMD EPYC).", "relaxation of the lowest candidates by B3LYP-D4 in C-PCM water, in PySCF, 3 runs (2 to 11 atoms): 12 to 117 s each on 4 vCPUs (AMD EPYC).", "vibrations by B3LYP-D4 in C-PCM water, in PySCF, 3 runs (2 to 11 atoms): 7 to 113 s each on 4 vCPUs (AMD EPYC).", "search by a learned potential (OrbMol-v2) plus a model of solvation, 2 runs (2 to 6 atoms): 11 to 14 s each on 4 vCPUs (AMD EPYC).", "def2-TZVPD single points in PySCF, in four functionals in SMD water, and in ωB97M-V also in C-PCM and a vacuum, 5 runs (2 to 18 atoms): 11 to 619 s each on 4 vCPUs (AMD EPYC)."]}